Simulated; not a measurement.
{"formula": "FrPbCl3", "space_group": "P4/mbm", "property": "refractive index and optical absorption", "method": {"name": "r²SCAN with spin–orbit coupling, by independent particles, with the shift that would give HSE06's gap without the coupling, and without excitons, local fields or phonons", "program": "dft", "known_error": "In our tests it missed 15 measured gaps of compounds of Tl, Pb or Bi by 0.4 eV on average, mostly too low, and eight refractive indices were 4% too high."}, "notes": ["Each transition is smeared by 0.1 eV, which limits how well an onset is placed.", "If this is a halide perovskite, its gap with the coupling is far too narrow: in our tests by 0.5 eV with germanium, and in static cubic cells by 1.1 to 2.1 with tin and 1.5 with lead.", "The remaining notes are on the crystal's structure and ground state.", "Nearly all the compounds of Fr from which the hull is built are copies of like elements' compounds, so a missing competing phase is likelier than usual.", "Without spin–orbit coupling, the gap in r²SCAN+rVV10 of a halide of Tl or Pb is typically about 10% too narrow.", "With spin–orbit coupling a gap in r²SCAN+rVV10 is usually too narrow, so it needn't be nearer the real one than the gap without."], "caution": "Some of these results are doubtful; see the notes after them.", "structure": {"cell": {"a": 7.863, "c": 5.714}, "sites": [["Fr", "2c", 0, 0.5, 0.5], ["Pb", "2a", 0, 0, 0], ["Cl", "2b", 0, 0, 0.5], ["Cl", "4g", 0.1997, 0.6997, 0]], "relaxed_in": "r²SCAN+rVV10", "starting_structure": "a guess, made by putting other elements into another crystal's structure, with its cell estimated from like compounds, by learned potentials and a fit to DFT's volumes"}, "values": {"refractive_index_at_long_wavelengths": 1.99, "electronic_permittivity": 3.96, "refractive_index_at_589_nm": 2.15, "refractive_index_at_589_nm_by_polarisation": {"across c": 2.13, "along c": 2.2}, "birefringence_at_long_wavelengths": 0.032, "birefringence_at_589_nm": 0.063, "abbe_number": null, "onset_of_direct_absorption_at_1_per_μm_eV": 1.82, "onset_above_band_gap_eV": 0.09, "onset_of_direct_absorption_at_10_per_μm_eV": 3.26, "direct_absorption_at_589_nm_per_μm": 2.2, "efficiency_of_an_ideal_solar_cell_0.5_μm_thick_by_direct_absorption_percent": 23.3}, "ground_state": {"method": "r²SCAN+rVV10", "program": "dft", "energy_above_hull_meV_per_atom": 2, "magnetic_order": "none"}, "notes_on_the_results": {"notes": ["Every transition is moved up by 0.34 eV, which without the coupling would make the least direct gap 2.86 eV, as in HSE06. The coupling narrows r²SCAN's least direct gap by 1.14 eV, to 1.39 eV, which the shift makes 1.73 eV. It narrows r²SCAN's band gap by 1.14 eV, and the same change turns the 2.86 eV in HSE06 into 1.73 eV.", "The polarisations' onsets lie close together: their spread, from where one reaches 1 per μm to where all do, is 0.02 eV.", "Up to 9 eV, the mean ε₂, smoothed by 0.1 eV, has peaks of 3.5 at 5.1 eV and 2.2 at 7.6 eV.", "Light of 589 nm lies above the direct gap, so the index there is the real part of a complex one, which we haven't tested and which can change fast with the wavelength. The mean index rises by 0.0454 from 656 to 486 nm, for an Abbe number of 25.4, which doesn't count, since the crystal absorbs at or near those wavelengths.", "Sunlight (AM1.5G) offers 21.8 mA/cm² above the band gap of 1.73 eV, of which a film 500 nm thick on a mirror, with no reflection at its front, absorbs 17.8. With only the radiative loss of a perfect absorber with that gap, a film's efficiency would be 23.3%.", "Without the coupling, by the same functional and shift, absorption would reach 1 per μm at 2.96 eV, which is 0.10 eV above its band gap of 2.86 eV; the spread between polarisations would be 0.17 eV; the index at 589 nm would be 2.02; the Abbe number would be 12.3; a film's efficiency would be 5.1%."]}, "run_times": {"this_property": ["r²SCAN single point, 2 runs (10 atoms): 10 s (24 k-points) and 24 s (175 k-points) on 4 vCPUs (Intel Xeon).", "r²SCAN single point with band energies, 2 runs (10 atoms, 24 k-points): 17 s (bands at 12 k-points) and 26 s (bands at 39 k-points) on 4 vCPUs (Intel Xeon).", "HSE06 single point with band energies (10 atoms, 36 k-points, bands at 1 k-point): 14 s on 32 vCPUs (Intel Xeon).", "r²SCAN+SOC single point with band energies (10 atoms, 24 k-points, with a search for the band edges over many further k-points): 3.0 min on 16 vCPUs (Intel Xeon).", "r²SCAN+SOC single point with independent-particle optics (10 atoms, 54 k-points, 3,456-point k-mesh for the optics, 122 empty bands): 34 min on 32 vCPUs (Intel Xeon).", "r²SCAN single point with independent-particle optics (10 atoms, 54 k-points, 3,456-point k-mesh for the optics, 61 empty bands): 4.4 min on 16 vCPUs (Intel Xeon).", "r²SCAN single point with independent-particle optics (10 atoms, 48 k-points, 61 empty bands, k·p interpolation between the k-points): 5.9 min on 4 vCPUs (Intel Xeon).", "Together these used 21 vCPU-hours."]}}